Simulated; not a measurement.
{"formula": "Ca9CdO10", "space_group": "C2/m", "property": "point defect", "of": {"defect": "Co on Cd's site"}, "method": {"name": "HSE06 supercell at one k-point, with the atoms held where r²SCAN left them after a search in PBEsol, and corrected for its size", "program": "VASP 6.6.1, with our DFT code for the band gap and the permittivities, and pydefect 0.10.1 for the correction", "known_error": "Twelve levels of V to Ni in five semiconductors, none an oxide or halide, lay 0.2 eV too near the valence band on average and up to 0.75."}, "notes": ["VASP then ran HSE06 on five of the defect's structures and on the perfect cell, with the atoms held. Those are the states that were stable in r²SCAN or might become so, with any other spin that lay lowest in PBEsol but that neither of the two could hold, and the hybrid hasn't tested any other charge. The valence-band top is the perfect cell's highest level, moved by r²SCAN's step from its k-point to the true top, and the gap of 5.1 eV is HSE06's by our DFT code.", "Where Co has a partly filled d or f shell, its levels are less sure, since its structures and spins come from semilocal functionals, and a hybrid too can misplace such a shell.", "Only the nearest neighbours are listed, so longer bonds may be left out.", "The remaining notes are on the crystal's structure and ground state.", "The gap in r²SCAN is typically 20 to 30% too narrow, by our tests."], "caution": "Some of these results are doubtful; see the notes after them.", "structure": {"cell": {"a": 5.859, "b": 16.909, "c": 5.859, "beta": 109.48}, "sites": [["Ca", "2a", 0, 0, 0], ["Ca", "4g", 0, 0.2006, 0], ["Ca", "4g", 0, 0.4008, 0], ["Ca", "4h", 0, 0.0994, 0.5], ["Ca", "4h", 0, 0.301, 0.5], ["Cd", "2d", 0, 0.5, 0.5], ["O", "4i", 0.2477, 0, 0.7522], ["O", "8j", 0.2481, 0.1006, 0.248], ["O", "8j", 0.2501, 0.1998, 0.75]], "relaxed_in": "r²SCAN", "starting_structure": "a guess, made by putting other elements into another crystal's structure, and relaxing or resizing it with learned potentials"}, "values": {"host_band_gap_eV": 5.09, "stable_charges": [2, 1, 0, -1], "further_charges_may_be_stable": true, "transition_levels": [{"charges": "+2/+1", "above_valence_band_eV": 0.31, "below_conduction_band_eV": 4.78}, {"charges": "+1/0", "above_valence_band_eV": 1.13, "below_conduction_band_eV": 3.96}, {"charges": "0/-1", "above_valence_band_eV": 4.01, "below_conduction_band_eV": 1.08}]}, "ground_state": {"method": "r²SCAN", "program": "our DFT code", "energy_above_hull_meV_per_atom": 0, "magnetic_order": "none"}, "notes_on_the_results": {"notes": ["Charges from +3 to −1 were calculated, in a supercell of 60 atoms whose images lie 9.6 Å apart. There, at one mean-value k-point, away from Γ, VASP relaxed 29 defect structures with PBEsol, and then, with r²SCAN, the best at each charge that the defect held. A relaxation stops, often at its first step in the second functional, once it is predicted to gain under 4 meV more in the first or 8 meV in the second, and that gain is counted. One that runs out of steps may have up to 50 meV left. The size correction (after Kumagai and Oba) uses a static permittivity of 14.3.", "The study in r²SCAN has these doubts. At a charge of +3, but for the move of the valence-band top to HSE06's, holes are bound hardly more deeply than in the perfect crystal, if at all, and may lie on the host. So that charge isn't counted. Whether a charge more positive than +2 is stable isn't known, since that turns on an energy that this method can't give. The hybrid ran only on its structures, so a level beside a charge of +3 isn't settled here either.", "As the Fermi level rises through the gap, the defect's charge goes from +2 to +1, then 0, then −1. (+2/+1) lies 0.31 eV above the valence-band top and 4.78 eV below the conduction-band bottom. (+1/0) lies 1.13 eV above the valence-band top and 3.96 eV below the conduction-band bottom. (0/−1) lies 4.01 eV above the valence-band top and 1.08 eV below the conduction-band bottom.", "Counting from the valence-band top, the study from r²SCAN's energies, in the same gap, has (+3/+2) at 0.06 eV; (+2/+1) at 0.86 eV; (+1/0) at 1.57 eV; (0/−1) at 3.67 eV. Not all of that study's levels are settled.", "At a charge of +1, with four unpaired electrons and 79% of the atoms' spin on one Co, it has 6 O at 1.95 to 2.31 Å, where Cd had 6 O at 2.41 Å. At a charge of 0, with three unpaired electrons and 92% of the atoms' spin on one Co, it has 6 O at 2.29 to 2.32 Å, where Cd had 6 O at 2.41 Å. At a charge of +2, with three unpaired electrons and 80% of the atoms' spin on one Co, it has 6 O at 1.82 to 2.41 Å, where Cd had 6 O at 2.41 Å. At a charge of −1, with two unpaired electrons and 94% of the atoms' spin on one Co, it has 6 O at 2.39 to 2.46 Å, where Cd had 6 O at 2.41 Å.", "In r²SCAN another spin lay about as low at a charge of +3. The hybrid may not have been run with that spin, so such a charge may be more stable than it seems here.", "HSE06 often makes so wide a gap too narrow, by a few tenths of an eV or, in the widest, by over 2 eV, so levels may lie further from one edge or both than is given, and one just inside the true gap may be missed."]}, "run_times": {"this_property": ["Our DFT code, r²SCAN single point (20 atoms, 40 k-points): 22 s on 4 vCPUs (Intel Xeon).", "Our DFT code, HSE06 single point with band energies (20 atoms, 24 k-points, bands at 4 k-points): 3.2 min on 16 vCPUs (Intel Xeon).", "Our DFT code, r²SCAN single point with band energies (20 atoms, 75 k-points, bands at 4 k-points): 43 s on 4 vCPUs (Intel Xeon).", "Our DFT code, r²SCAN DFPT Γ-point phonons, permittivity and Born charges with their ground state (20 atoms, 40 k-points, further k-points of its own for the field's response): 29 s on 16 vCPUs (AMD EPYC).", "pydefect, finite-size charge corrections, 33 runs: 2 to 4 s each on 4 vCPUs (AMD EPYC), summing to 94 s.", "Its runs, timed or not, include those on the perfect crystal, and the semilocal search for the defect's structures."]}}